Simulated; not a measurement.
{"formula": "Cd3BeS4", "space_group": "I-42m", "property": "effective masses", "method": {"name": "r²SCAN without spin–orbit coupling or phonons, as the bare bands' conductivity masses, averaged over each edge's carriers at 300 K", "program": "The DFT code and BoltzTraP2 26.3.1", "known_error": "In our tests against HSE06 with spin–orbit coupling, r²SCAN's mean masses were 8% off for the electrons of 12 semiconductors and 13% off for the holes of nine, which were mostly too light."}, "notes": ["A carrier's mass is the harmonic mean over directions.", "The distance to the next band is the least at one k-point, among the states within 0.1 eV of the edge.", "Spin–orbit coupling splits a degenerate valence top, and can make the holes' density-of-states mass lighter.", "The remaining notes are on the crystal's structure and ground state.", "The gap in r²SCAN is typically 20 to 30% too narrow, by our tests."], "structure": {"cell": {"a": 5.632, "c": 11.123}, "sites": [["Cd", "2a", 0, 0, 0], ["Cd", "4d", 0, 0.5, 0.25], ["Be", "2b", 0, 0, 0.5], ["S", "8i", 0.2183, 0.2183, 0.3887]], "relaxed_in": "r²SCAN", "starting_structure": "a calculated one from the Alexandria database"}, "values": {"electron_mass_mₑ": 0.22, "electron_masses_by_direction_mₑ": {"in the ab plane": 0.21, "along c": 0.23}, "electron_density_of_states_mass_mₑ": 0.21, "effective_density_of_conduction_states_at_300_K_per_cm3": 2.4e+18, "conduction_bottom_at": "Γ", "distance_to_the_next_conduction_band_eV": 1.57, "hole_mass_mₑ": 0.87, "hole_masses_by_direction_mₑ": {"in the ab plane": 0.89, "along c": 0.83}, "hole_density_of_states_mass_mₑ": 1.6, "effective_density_of_valence_states_at_300_K_per_cm3": 5.2e+19, "valence_top_at": "Γ", "distance_to_the_next_valence_band_eV": 0.0}, "ground_state": {"method": "r²SCAN", "program": "dft", "energy_above_hull_meV_per_atom": 32, "magnetic_order": "none"}, "notes_on_the_results": {"notes": ["Two bands meet at the valence top."]}, "run_times": {"this_property": ["r²SCAN single point with band energies, 3 runs (8 atoms, 75 k-points): from 8 s (bands at 38 k-points) to 30 s (bands at 145 k-points) on 4 vCPUs (AMD EPYC), summing to 59 s.", "r²SCAN single point with band energies, 3 runs (8 atoms, 75 k-points): from 8 s (bands at 250 k-points) to 24 s (bands at 320 k-points) on 16 vCPUs, summing to 53 s.", "BoltzTraP2, band interpolation and Boltzmann transport (8 atoms, 4 bands, 570 irreducible k-points): 15 s on 4 vCPUs (AMD EPYC).", "Together these used 19 vCPU-minutes."]}}